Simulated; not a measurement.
{"formula": "Li2PtAu5", "space_group": "I4/mmm", "property": "Bader charges", "method": {"name": "r²SCAN, with Bader's analysis of the density", "program": "our DFT code", "known_error": "In our tests on over 100 crystals, our DFT code's and VASP's mean charges of an element differed by 0.01 e in the median, and by about 0.3 e at most, in perchlorates, where our DFT code's match a calculation with all the electrons."}, "notes": ["A Bader charge is not an oxidation state: in a salt it's usually smaller, and in an alloy it also counts how the atoms share the space.", "Our own script averages the atoms' charges, and gives any maximum of the density on a bond between two like atoms of a non-metal or metalloid to those atoms.", "Electrons between the atoms, as in an electride, count as an atom's unless the density has a maximum there.", "The values leave out spin–orbit coupling."], "values": {"mean_charges_e": {"Li": 0.88, "Pt": -0.44, "Au": -0.26}, "mean_basin_volumes_Å3": {"Li": 3.3, "Pt": 20.6, "Au": 20.0}}, "structure": {"cell": {"a": 5.663, "c": 7.935}, "sites": [["Li", "4c", 0, 0.5, 0], ["Pt", "2a", 0, 0, 0], ["Au", "2b", 0, 0, 0.5], ["Au", "8f", 0.25, 0.25, 0.25]], "relaxed_in": "r²SCAN", "starting_structure": "a calculated one from the Alexandria database"}, "ground_state": {"method": "r²SCAN", "program": "our DFT code", "energy_above_hull_meV_per_atom": 1, "magnetic_order": "none"}, "run_times": {"this_property": ["Our DFT code, r²SCAN single point with Bader charges (8 atoms, 9×9×9 k-mesh): 17 s on 4 vCPUs (Intel Xeon)."]}}